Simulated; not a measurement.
{"formula": "CdPuO4", "space_group": "Cmmm", "property": "relaxed structure and formation energy", "method": {"name": "r²SCAN", "program": "dft", "known_error": "On compounds of Pa to Cm in our tests, with or without rVV10, it missed over 50 measured formation enthalpies by 0.07 to 0.08 eV per atom and 147 volumes by 2.2% on average."}, "notes": ["A learned potential took the relaxation's first steps, and DFT finished it. No distortion of lower symmetry was looked for, except any that an order of spins or orbitals brings, so the crystal may be unstable against one.", "The values with spin–orbit coupling rest on a further run, with no atom moved and the spins started along c. All the others leave it out. With Pa to Cm we haven't tested the coupling's effect on the formation energy against measurement, and it can differ much between functionals and between programs.", "The hull is built from a list of measured and predicted phases of these elements, in the same method. Most of those were relaxed by a learned potential and then loosely by DFT, which in a few left the potential's cell as it was.", "In our tests the cohesive energies of Th to Cm missed by up to 1 eV per atom.", "The density takes Pu's mass number as 244.", "A label such as O1 counts that element's sites, in the structure's order.", "The formation energy is relative to hcp Cd, distorted δ-Pu (not its usual form, antiferromagnetic in r²SCAN, unlike the real metal) and O₂ molecules.", "Our list of phases has no other structure of this formula, so none was compared.", "A partly filled 5f shell has several states in r²SCAN, and a calculation can end in one that is up to 0.1 eV per atom above the lowest, with another gap and another ranking of the magnetic orders.", "The moments on plutonium are the spins alone, without the orbital moment, which opposes the spin and is usually as large or larger. The real moments on plutonium, and their order, may be quite different, or they may vanish.", "Plutonium has no stable isotope, so this crystal is radioactive.", "Its gap is called direct or indirect in the zone of the magnetic cell, which is twice as large as the crystal's primitive cell and folds its bands. r²SCAN puts the filled 5f levels of plutonium too high and the empty ones too low, so the real gap may be much wider than r²SCAN's, as it was by 1.5 to 2 eV in our tests of three dioxides.", "r²SCAN can choose the wrong magnetic order, or give one to a crystal that really has none."], "caution": "Some of these results are doubtful; see the notes after them.", "values": {"formation_energy_eV_per_atom": -2.217, "energy_above_hull_meV_per_atom": 0, "cohesive_energy_eV_per_atom": 4.83, "band_gap_eV": 0.73, "gap_is_direct": false, "least_direct_gap_eV": 0.75, "density_g_per_cm3": 8.34, "volume_Å3_per_atom": 13.96, "magnetic_order": "antiferromagnetic", "kind_of_order_is_decided_in_this_method": true, "net_moment_μB_per_formula_unit": 0.0, "formation_energy_with_spin_orbit_eV_per_atom": -2.292, "band_gap_with_spin_orbit_eV": 0.67, "dimensions_of_bonding": 3, "is_polar": false, "nearest_neighbours_Å": {"Pu–O": 1.9, "Cd–O": 2.21}, "neighbours": {"Cd": "6 O (2 at 2.21 and 4 at 2.32 Å) [CdO₆ octahedron, angles 82 to 98°]", "Pu": "6 O (2 at 1.90 and 4 at 2.17 Å, the nearest two 180° apart) [PuO₆ octahedron, uneven bonds, angles 73 to 107°]", "O1": "1 Pu at 1.90 Å and 2 Cd at 2.32 Å", "O2": "2 Pu at 2.17 Å and 1 Cd at 2.21 Å"}, "shortest_distances_of_other_pairs_Å": {"Cd–Cd": 3.5, "Pu–Pu": 3.5, "Cd–Pu": 3.84}, "lowest_mixture_of_other_formulas": [{"formula": "PuO2", "space_group": "Fm-3m", "share_of_atoms": 0.5, "formation_energy_eV_per_atom": -3.581, "structure_is_from": "the Materials Project"}, {"formula": "CdO", "space_group": "Fm-3m", "share_of_atoms": 0.333, "formation_energy_eV_per_atom": -1.257, "structure_is_from": "the Materials Project"}, {"formula": "O2", "space_group": "C2/m", "share_of_atoms": 0.167, "formation_energy_eV_per_atom": -0.028, "structure_is_from": "the Materials Project"}], "energy_above_that_mixture_meV_per_atom": -3}, "structure": {"cell": {"a": 6.846, "b": 6.991, "c": 3.499}, "sites": [["Cd", "2a", 0, 0, 0], ["Pu", "2c", 0.5, 0, 0.5], ["O", "4h", 0.2228, 0, 0.5], ["O", "4i", 0, 0.3158, 0]], "relaxed_in": "r²SCAN", "before_relaxation": {"source": "a calculated one, made by putting other elements into a structure from the Materials Project or the Crystallography Open Database and relaxing it with the learned potential PET-OMat", "space_group": "Cmmm", "cell": {"a": 6.991, "b": 7.138, "c": 3.478}, "sites": [["Cd", "2a", 0, 0, 0], ["Pu", "2c", 0.5, 0, 0.5], ["O", "4h", 0.223, 0, 0.5], ["O", "4i", 0, 0.319, 0]]}}, "notes_on_the_results": {"notes": ["Through its 6 O, Cd shares edges with 2 Cd, and corners with 8 Pu. Through its 6 O, Pu shares edges with 2 Pu, and corners with 8 Cd.", "The relaxed crystal is itself among the listed phases, one built by analogy with a form of CdUO₄.", "In its magnetic order, a distortion strains the crystal by up to 0.5% and shifts atoms by up to 0.06 Å, which is averaged out in the structure that is given."]}, "run_times": {"relaxation_and_ground_state": ["r²SCAN single point, 16 runs: from 7 s (6 atoms, 300 k-points, spin-polarised, light settings) to 1.8 min (12 atoms, 224 k-points, spin-polarised) on 4 vCPUs, summing to 11 min.", "r²SCAN single point, 8 runs (spin-polarised, light settings): from 17 s (12 atoms, 160 k-points) to 2.4 min (24 atoms, 96 k-points) on 16 vCPUs, summing to 6.2 min.", "r²SCAN single point, 6 runs (spin-polarised, light settings): from 6 s (12 atoms, 150 k-points) to 24 s (24 atoms, 80 k-points) on one H100 GPU, summing to 79 s.", "r²SCAN relaxation (6 atoms, 448 k-points, spin-polarised, 7 steps): 74 s on 4 vCPUs (AMD EPYC 9R14).", "r²SCAN relaxation (12 atoms, 120 k-points, spin-polarised, 10 steps): 23 s on one H100 GPU.", "r²SCAN single point with band energies, 3 runs (12 atoms, spin-polarised): from 38 s (72 k-points, bands at 17 k-points) to 61 s (224 k-points, bands at 190 k-points) on 4 vCPUs, summing to 2.4 min.", "r²SCAN+SOC single point with band energies (12 atoms, 72 k-points, bands at 17 k-points): 6.6 min on 4 vCPUs (Intel Xeon 6975P-C).", "Together these used 3.1 vCPU-hours and 1.7 min of an H100."]}}